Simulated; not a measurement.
{"formula": "Sr2Rh3AgSb4", "space_group": "P-4m2", "property": "relaxed structure and formation energy", "method": {"name": "r²SCAN", "program": "dft", "known_error": "On compounds other than oxides and halides in our tests, it missed measured formation enthalpies by 0.06 eV per atom and volumes by 1.6% on average. Its competing phases and elements may have used any of our builds. Put on one zero, their energies agreed within 0.13 meV per atom in nine of ten, but about one magnetic run in fifty ended in another state."}, "notes": ["A learned potential took the relaxation's first steps, and DFT finished it. No distortion of lower symmetry was looked for, except any that an order of spins or orbitals brings, so the crystal may be unstable against one.", "The values with spin–orbit coupling rest on a further run, with no atom moved. All the others leave it out.", "The hull is built from a list of measured and predicted phases of these elements, in the same method. Most of those were relaxed by a learned potential and then loosely by DFT, which in a few left the potential's cell as it was.", "In our tests the cohesive energies of 22 transition metals missed by 0.4 eV per atom on average, and a compound carries its elements' errors in proportion.", "The states at the Fermi level are averaged over about 0.1 eV.", "A label such as Rh1 counts that element's sites, in the structure's order.", "The formation energy is relative to fcc Sr (ferromagnetic in r²SCAN, unlike the real metal; the moments lower that metal by about 8 meV per Sr atom), fcc Rh, fcc Ag and rhombohedral Sb.", "Our list of phases has no other structure of this formula, so none was compared."], "structure": {"cell": {"a": 4.661, "c": 10.552}, "sites": [["Sr", "2g", 0, 0.5, 0.2499], ["Rh", "1a", 0, 0, 0], ["Rh", "2g", 0, 0.5, 0.6153], ["Ag", "1b", 0.5, 0.5, 0], ["Sb", "1c", 0.5, 0.5, 0.5], ["Sb", "1d", 0, 0, 0.5], ["Sb", "2g", 0, 0.5, 0.8637]], "relaxed_in": "r²SCAN", "before_relaxation": {"source": "a calculated one from the Alexandria database", "space_group": "P-4m2", "cell": {"a": 4.658, "c": 10.759}, "sites": [["Sr", "2g", 0, 0.5, 0.2492], ["Rh", "1a", 0, 0, 0], ["Rh", "2g", 0, 0.5, 0.6188], ["Ag", "1b", 0.5, 0.5, 0], ["Sb", "1c", 0.5, 0.5, 0.5], ["Sb", "1d", 0, 0, 0.5], ["Sb", "2g", 0, 0.5, 0.8631]]}}, "values": {"formation_energy_eV_per_atom": -0.693, "energy_above_hull_meV_per_atom": 68, "cohesive_energy_eV_per_atom": 3.99, "band_gap_eV": 0.0, "states_at_fermi_level_per_eV_per_atom": 0.5, "unenhanced_sommerfeld_coefficient_mJ_per_K2_per_mol_of_atoms": 1.17, "density_g_per_cm3": 7.81, "volume_Å3_per_atom": 22.93, "magnetic_order": "none", "formation_energy_with_spin_orbit_eV_per_atom": -0.689, "band_gap_with_spin_orbit_eV": 0.0, "states_at_fermi_level_with_spin_orbit_per_eV_per_atom": 0.5, "dimensions_of_bonding": 3, "is_polar": false, "nearest_neighbours_Å": {"Rh–Sb": 2.62, "Ag–Sb": 2.74, "Sr–Sb": 3.51}, "neighbours": {"Sr": "8 Sb (4 at 3.51 and 4 at 3.52 Å), 6 Rh (2 at 3.52 and 4 at 3.59 Å) and 2 Ag at 3.52 Å [1 more Sb at 4.07 Å]", "Rh1": "4 Sb at 2.74 Å, 4 Ag at 3.30 Å and 4 Sr at 3.52 Å", "Rh2": "5 Sb (1 at 2.62 and 4 at 2.63 Å) and 4 Sr at 3.59 Å", "Ag": "4 Sb at 2.74 Å, 4 Rh at 3.30 Å and 4 Sr at 3.52 Å", "Sb1 and Sb2": "4 Rh at 2.63 Å, 4 Sb at 3.30 Å and 4 Sr at 3.52 Å", "Sb3": "3 Rh (1 at 2.62 and 2 at 2.74 Å), 2 Ag at 2.74 Å and 4 Sr at 3.51 Å [1 more Sr at 4.07 Å]"}, "lowest_mixture_of_other_formulas": [{"formula": "SrRh2Sb2", "space_group": "P4/nmm", "share_of_atoms": 0.5, "formation_energy_eV_per_atom": -0.785, "structure_is_from": "OQMD"}, {"formula": "SrAgSb", "space_group": "P6_3/mmc", "share_of_atoms": 0.3, "formation_energy_eV_per_atom": -0.879, "structure_is_by_analogy": true}, {"formula": "RhSb", "space_group": "Pnma", "share_of_atoms": 0.2, "formation_energy_eV_per_atom": -0.524, "structure_is_from": "the Materials Project"}], "energy_above_that_mixture_meV_per_atom": 68}, "notes_on_the_results": {"notes": ["No lower state came from starting with parallel or opposed spins."]}, "run_times": {"relaxation_and_ground_state": ["The learned potential PET-MAD, first guess at the structure, which DFT may not use (10 atoms): 13 s on 4 vCPUs (AMD EPYC).", "r²SCAN single point, 6 runs (10 atoms): from 12 s (144 k-points, light settings) to 22 s (384 k-points) on 4 vCPUs (AMD EPYC), summing to 1.9 min.", "r²SCAN single point, 3 runs (20 atoms, 72 k-points, spin-polarised, light settings): 17 to 23 s each on 16 vCPUs (AMD EPYC), summing to 61 s.", "r²SCAN relaxation (10 atoms, 192 k-points, 5 steps): 14 s on 16 vCPUs (AMD EPYC).", "r²SCAN single point with band energies (10 atoms, 196 k-points, bands at 121 k-points): 18 s on 16 vCPUs (AMD EPYC).", "r²SCAN single point with density of states (10 atoms, 147 k-points, 1,176-point k-mesh for the density of states): 15 s on 16 vCPUs (AMD EPYC).", "r²SCAN+SOC single point with density of states (10 atoms, 147 k-points, 1,176-point k-mesh for the density of states): 60 s on 16 vCPUs (AMD EPYC).", "Together these used 53 vCPU-minutes."]}}